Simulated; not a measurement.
{"formula": "Sr2PdPtGa4", "space_group": "Amm2", "property": "optical response and colour of a metal", "method": {"name": "r²SCAN", "program": "dft", "known_error": "In our tests on 21 metals, its reflectance near 633 nm missed the measured one by 4 percentage points in the median, but by 19 to 28 in copper, TiN and AuAl₂, and in an earlier test by 38 in VN."}, "notes": ["The spectrum is that of independent particles, without local fields or spin–orbit coupling. The free electrons' damping isn't calculated, but taken as 0.1 eV. The transitions between bands are smeared by 0.1 eV, and their lifetimes, which would smooth peaks and dips, are left out.", "A reflectance is a flat surface's at normal incidence, and the colour is that of its mirror reflection in daylight. They and ε are means over polarisations. The film is free-standing and has that mean ε, and the sunlight is AM1.5G. The sphere is far smaller than the wavelength, and a value for a range is a mean over photon energy.", "The lowest plasmon is taken as the first energy at which ε₁ rises through zero with an ε₂ under 2, or under 5 if that zero is sharp. The strongest peak of energy loss can lie far higher. Over 8 eV ε₁ often grazes zero, so the plasmon can be many eV wide, and another zero could have counted. Its energy hasn't been tested against measurement."], "structure": {"cell": {"a": 7.359, "b": 4.21, "c": 11.228}, "sites": [["Sr", "2a", 0, 0, 0], ["Sr", "2b", 0.5, 0, 0.1071], ["Pd", "2a", 0, 0, 0.2726], ["Pt", "2b", 0.5, 0, 0.8332], ["Ga", "4c", 0.1921, 0, 0.7226], ["Ga", "4c", 0.3082, 0, 0.3826]], "relaxed_in": "r²SCAN", "starting_structure": "a calculated one from the Open Quantum Materials Database"}, "values": {"unscreened_plasma_energy_of_free_electrons_eV": 4.41, "least_unscreened_plasma_energy_over_polarisations_eV": 3.75, "polarisation_of_plasmon_and_onset": "along b", "lowest_plasmon_eV": 12.52, "interband_onset_eV": null, "reflectance_percent": {"450 nm": 43, "550 nm": 53, "633 nm": 63, "650 nm": 64}, "permittivity_at_633_nm": {"ε1": -8.3, "ε2": 12}, "interband_ε2": {"0.5 eV": 46, "0.75 eV": 48, "1 eV": 31, "1.25 eV": 28, "1.5 eV": 20, "2 eV": 11, "3 eV": 8.6, "5 eV": 4.6}, "plasmonic_quality_−ε1/ε2_at_633_nm": 0.68, "colour_CIELAB": {"L*": 78, "a*": 6, "b*": 11, "C*": 13}, "sunlight_absorbed_by_an_opaque_piece_percent": 39, "daylight_through_a_10_nm_film_percent": 40, "width_of_hyperbolic_range_eV": 0.0, "absorption_of_a_small_sphere_in_water_um2_per_um3": {"400 to 700 nm": 26, "700 to 1350 nm": 5.5}, "mean_interband_ε2_from_800_to_2500_nm": 34}, "ground_state": {"method": "r²SCAN", "program": "dft", "energy_above_hull_meV_per_atom": 37, "magnetic_order": "none"}, "notes_on_the_results": {"notes": ["The free electrons' plasma energy is 4.41 eV (4.6 along a, 4.8 along b and 3.8 along c). The plasmon is given for light polarised along b, where the crystal conducts best. That polarisation's ε₁ first rises through zero at 2.63 eV, but with an ε₂ of 8.6 that is too damped to count as a plasmon. The lowest zero that is sharp, or has little loss, is the plasmon at 12.52 eV.", "Up to 8 eV, the mean ε₂ of the transitions between bands has a local peak of 4.6 at 7.1 eV. For light polarised along b, the ε₂ of the transitions between bands is already over 1 at 0.3 eV, the lowest energy that is looked at, so no onset is given. A clear window, in which it stays under 1 just above the plasmon, is looked for only where the plasmon lies under 5 eV.", "At 633 nm, by axis, ε is −8.6 + 11i along a, −11 + 11i along b and −5.4 + 14i along c. Depending on the polarisation, it reflects 64% along a, 69% along b and 57% along c, a contrast of 12 points.", "The absorption of a small sphere of it in water has no strong, clear peak between 0.5 and 5 eV, but rises to 98 μm² per μm³ by 5 eV. The sphere's plasmon needs ε₁ near −3.5 and a small ε₂.", "From 4.87 eV to 7.24 eV, ε₁ is negative for one polarisation and positive for another, and that is the widest of several such stretches. But to count as hyperbolic it has to be larger in size than ε₂ in both, and no such range is 0.05 eV wide. Within that stretch it comes nearest at 6.19 eV, where ε is −1.0 + 3.5i along a, −1.1 + 4.1i along b and 1.1 + 3.7i along c."]}, "run_times": {"this_property": ["r²SCAN single point with independent-particle optics (8 atoms, 320 k-points, 80-point k-mesh for the optics, 126 bands, k·p interpolation between the k-points): 1.9 min on 4 vCPUs (AMD EPYC)."]}}